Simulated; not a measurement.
{"formula": "KLi2BO3", "space_group": "Pnma", "property": "Seebeck coefficient against doping and temperature", "of": {"carriers": "holes"}, "method": {"name": "Boltzmann equation at a constant relaxation time, on HSE06's bands with spin–orbit coupling, as our own script fitted them to its levels and r²SCAN's", "program": "The DFT code and BoltzTraP2 26.3.1", "known_error": "In our only tests with gaps over 1 eV in r²SCAN, on three oxides and TiCoSb, whose gaps reach 2.2 eV, it fell short of all 14 measured coefficients, typically by a third."}, "notes": ["BoltzTraP2 interpolated the bands from 86 k-points that symmetry leaves distinct, and misses further points near the edges by about 1 meV.", "Each mass is that of one parabolic band with as many holes and the same conductivity or Seebeck coefficient.", "While one sign of carrier conducts, the coefficient depends on how the relaxation time changes with energy, and not on its length. The second set of values has scattering in proportion to the density of states, which in doped crystals missed measurements by more, nearly always falling short, and sometimes had the wrong sign.", "Doping only moves the Fermi level in the static crystal's bands, which is crude at 10²¹ per cm³. Phonon drag and polarons are left out, and whether the crystal can be so doped or so heated isn't calculated.", "The remaining notes are on the crystal's structure and ground state.", "The gap in r²SCAN is typically 20 to 30% too narrow, by our tests."], "caution": "Some of these results are doubtful; see the notes after them.", "structure": {"cell": {"a": 7.924, "b": 6.382, "c": 6.433}, "sites": [["K", "4c", 0.0061, 0.25, 0.1042], ["Li", "8d", 0.1402, 0.0398, 0.5344], ["B", "4c", 0.3454, 0.25, 0.8292], ["O", "4c", 0.4621, 0.25, 0.9924], ["O", "8d", 0.2111, 0.5597, 0.2571]], "relaxed_in": "r²SCAN", "starting_structure": "a measured one from the Crystallography Open Database"}, "values": {"net_doping_per_cm3": [1e+18, 1e+19, 1e+20, 1e+21], "seebeck_coefficient_microvolt_per_K": {"300 K": [784, 585, 387, 189], "600 K": [818, 619, 421, 219], "900 K": [835, 636, 438, 236]}, "seebeck_coefficient_with_scattering_by_density_of_states_microvolt_per_K": {"300 K": [767, 569, 372, 182], "600 K": [816, 617, 419, 219], "900 K": [837, 639, 440, 240]}, "seebeck_coefficient_by_axis_microvolt_per_K": {"a": {"300 K": [770, 571, 372, 166], "600 K": [824, 626, 428, 230], "900 K": [869, 671, 473, 276]}, "b": {"300 K": [789, 590, 392, 194], "600 K": [818, 619, 420, 218], "900 K": [829, 631, 432, 230]}, "c": {"300 K": [727, 529, 330, 126], "600 K": [812, 615, 417, 226], "900 K": [891, 693, 496, 304]}}, "conductivity_over_relaxation_time_1e18_per_ohm_m_s": {"300 K": [0.0033, 0.033, 0.33, 3.1], "600 K": [0.0023, 0.023, 0.23, 2.2], "900 K": [0.0017, 0.017, 0.17, 1.6]}, "conductivity_over_relaxation_time_by_axis_1e18_per_ohm_m_s": {"a": {"300 K": [0.00061, 0.0061, 0.06, 0.56], "600 K": [0.0004, 0.004, 0.04, 0.37], "900 K": [0.00032, 0.0032, 0.032, 0.31]}, "b": {"300 K": [0.0086, 0.086, 0.86, 8.2], "600 K": [0.0063, 0.063, 0.63, 5.9], "900 K": [0.0045, 0.045, 0.45, 4.3]}, "c": {"300 K": [0.00061, 0.0061, 0.06, 0.47], "600 K": [0.00032, 0.0032, 0.031, 0.28], "900 K": [0.00026, 0.0026, 0.026, 0.25]}}, "fermi_level_below_the_valence_band_top_eV": {"300 K": [-0.18, -0.12, -0.06, 0.0], "600 K": [-0.41, -0.29, -0.17, -0.05], "900 K": [-0.65, -0.48, -0.3, -0.11]}, "conductivity_mass_in_electron_masses": {"300 K": [8.6, 8.6, 8.7, 9.2], "600 K": [12, 12, 12, 13], "900 K": [16, 16, 17, 17]}, "seebeck_mass_in_electron_masses": {"300 K": [9.5, 9.5, 9.4, 8.7], "600 K": [6.2, 6.2, 6.1, 5.7], "900 K": [4.7, 4.7, 4.7, 4.4]}, "highest_power_factor_over_relaxation_time_1e10_W_per_m_K2_s": {"300 K": 11, "600 K": 11, "900 K": 9.0}, "doping_at_that_power_factor_per_cm3": {"300 K": 1e+21, "600 K": 1e+21, "900 K": 1e+21}, "seebeck_coefficient_at_that_power_factor_microvolt_per_K": {"300 K": 189, "600 K": 219, "900 K": 236}, "gap_of_these_bands_eV": 5.97}, "ground_state": {"method": "r²SCAN", "program": "dft", "energy_above_hull_meV_per_atom": 0, "magnetic_order": "none"}, "notes_on_the_results": {"notes": ["The holes are so heavy that they may hop rather than move in bands, which the calculation assumes.", "The bands are r²SCAN's, corrected by a fit to HSE06's own levels at 38 k-points. Near the edges the fit misses a point that is left out of it by about 2 meV, on average.", "The bands have a gap of 5.97 eV, against a gap of 4.91 eV in r²SCAN with spin–orbit coupling.", "Within 0.3 eV of their top, the valence bands have maxima at Γ (one valley), at the zone-boundary point k = (0.5, 0, 0) (one valley, 0.01 eV lower), at Γ (one valley, 0.17 eV lower), at the zone-boundary point k = (0.5, 0.5, 0.5) (one valley, 0.22 eV lower) and further off at other points. Here k is in the reciprocal axes of the conventional cell. Valleys with a barrier of under 15 meV between them count as one.", "The values without an axis are for grains of all orientations side by side. It can conduct under 5% as well along c as it does at best, so the coefficient there is of little use.", "The highest power factor is sought among the dopings of 10¹⁷ to 10²¹ per cm³ that give the coefficient the carriers' own sign, and leave the Fermi level within 0.5 eV of the gap. At 300, 600 and 900 K it is still rising at one of those limits."]}, "run_times": {"this_property": ["r²SCAN+SOC single point with band energies, 5 runs (28 atoms, 36 k-points): from 14 s (bands at 4 k-points) to 30 s (bands at 61 k-points) on 16 vCPUs (AMD EPYC), summing to 1.8 min.", "Gaussian-process model of a hybrid's correction to the bands, 3 runs: 1 to 2 s each on 4 vCPUs, summing to 4 s.", "HSE06+SOC single point with band energies, 4 runs (28 atoms, 3×3×3 k-mesh, light settings): from 65 s (bands at 6 k-points) to 1.7 min (bands at 9 k-points) on 32 vCPUs (AMD EPYC), summing to 5.2 min.", "BoltzTraP2, band interpolation and Boltzmann transport (28 atoms, 18 bands, 86 irreducible k-points): 5 s on 4 vCPUs (Intel Xeon).", "BoltzTraP2, band interpolation and search for valleys (28 atoms, 18 bands, 86 irreducible k-points): 3 s on 4 vCPUs (Intel Xeon).", "Together these used 3.2 vCPU-hours."]}}